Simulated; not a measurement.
{"formula": "BeSnP2", "space_group": "I-42d", "property": "orbital make-up of the electronic states", "method": {"name": "r²SCAN, with Löwdin's projections of the states", "program": "our DFT code", "known_error": "In our tests on 61 crystals, our DFT code and VASP agreed within 0.05 eV on a centre and 1 point on a share nine times in ten, but another choice of orbitals often changes a share by 10 to 60% of itself, and typically moves a centre by 0.1 eV, or by 0.3 for an early metal's d and 0.7 for a metal's p."}, "notes": ["Our DFT code projects the states on free atoms' orbitals, made orthogonal by Löwdin's method, and our own script averages over energy, so counts and shares are approximate.", "A shell's centre is the mean energy of the middle 80% of its filled states, over all its element's atoms, and its marks are the means around their 10% and 90% points. Its count includes its share of the bonds, so a formally empty shell has one too.", "Energies are from the valence-band top, and states are counted down to −17 eV. A shell may have gaps between its marks, so its centre is a mean and needn't be a level. Weight in a distant band can pull a mark far out, and the centre too.", "The shares of the highest filled and the lowest empty state are means over any states that are degenerate with them. Those within 0.3 eV can differ, since a flatter band nearby can outweigh that state.", "The rest of the states lies in shells that aren't named, such as most elements' outer s, or in no orbital, as between the atoms.", "These states are calculated without spin–orbit coupling, which would split Sn 5p.", "The remaining notes are on the crystal's structure and ground state.", "The gap in r²SCAN is typically 20 to 30% too narrow, by our tests."], "values": {"filled_shells": {"Sn 5s": {"electrons_per_atom": 1.3, "centre_eV": -8.0, "lower_mark_eV": -12.0, "upper_mark_eV": -4.6}, "Sn 5p": {"electrons_per_atom": 2.2, "centre_eV": null, "lower_mark_eV": null, "upper_mark_eV": -1.5}, "P 3p": {"electrons_per_atom": 3.6, "centre_eV": -3.02, "lower_mark_eV": -6.1, "upper_mark_eV": -1.1}}, "shares_within_0.3_eV_of_the_valence_band_top_percent": {"P 3p": 81, "Sn 5p": 7, "the rest": 11}, "shares_within_0.3_eV_of_the_conduction_band_bottom_percent": {"P 3p": 39, "Sn 5s": 25, "Sn 5p": 14, "the rest": 23}, "shares_of_the_highest_filled_state_percent": {"P 3p": 84, "Sn 5p": 6, "the rest": 10}, "shares_of_the_lowest_empty_state_percent": {"P 3p": 40, "Sn 5s": 28, "Sn 5p": 11, "the rest": 20}}, "structure": {"cell": {"a": 5.407, "c": 10.874}, "sites": [["Be", "4a", 0, 0, 0], ["Sn", "4b", 0, 0, 0.5], ["P", "8d", 0.1987, 0.25, 0.125]], "relaxed_in": "r²SCAN", "starting_structure": "a calculated one from the Materials Project"}, "ground_state": {"method": "r²SCAN", "program": "our DFT code", "energy_above_hull_meV_per_atom": 5, "magnetic_order": "none"}, "notes_on_the_results": {"notes": ["Part of Sn 5p lies far down, among the s bands, which pull its lower mark down to −10.8 eV, and can pull its centre too, which comes out at −4.37 eV, so neither is given as a value."]}, "run_times": {"this_property": ["Our DFT code, r²SCAN single point with density of states (8 atoms, 5×5×5 k-mesh, 12×12×12 k-mesh for the density of states): 6 s on 16 vCPUs (AMD EPYC)."]}}